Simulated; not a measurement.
{"formula": "SrZn2P2", "space_group": "I4/mmm", "property": "band gap under pressure", "method": {"name": "r²SCAN, from cells of slightly less and more volume with the shape and atoms relaxed, at 0 K", "program": "dft", "known_error": "In our tests of r²SCAN on nine mostly stiff crystals without moments, the gap's dE/d ln V was on average 1.0 eV from the measured one and its dE/dP 7 meV per GPa, though a soft crystal's error per GPa can be many times that."}, "caution": "Some of these results are doubtful; see the notes after them.", "structure": {"cell": {"a": 3.924, "c": 12.994}, "sites": [["Sr", "2a", 0, 0, 0], ["Zn", "4d", 0, 0.5, 0.25], ["P", "4e", 0, 0, 0.364]], "relaxed_in": "r²SCAN", "starting_structure": "a calculated one from the Alexandria database"}, "values": {"gap_slope_with_pressure_meV_per_GPa": -40.8, "gap_slope_with_log_volume_eV": 2.56, "least_direct_gap_slope_with_log_volume_eV": 0.61, "hydrostatic_bulk_modulus_GPa": 62.8}, "ground_state": {"method": "r²SCAN", "program": "dft", "energy_above_hull_meV_per_atom": 87, "band_gap_eV": 0.52, "magnetic_order": "none"}, "notes_on_the_results": {"notes": ["With 2% less and more volume (steps of 0.02 in ln V), and the shape and atoms relaxed, the pressure changes by +1.31 and −1.20 GPa, which is a bulk modulus of 62.8 GPa. Each 1% of volume changes a by 0.31% and c by 0.38%.", "The r²SCAN gap changes by −54 meV when squeezed and by +49 meV when stretched, so dE/d ln V is 2.56 eV and dE/dP is −40.8 meV per GPa.", "The least direct gap changes by −14 meV when squeezed and by +11 meV when stretched, so its dE/d ln V is 0.61 eV and its dE/dP is −9.7 meV per GPa.", "A slope of under 1 eV in the volume is within the method's error, so even its sign is unsure.", "The remaining notes are on the crystal's structure and ground state.", "The crystal lies 87 meV per atom above another structure of this formula, one from the Materials Project in space group P-3m1.", "At its size, the gap in r²SCAN is typically 20 to 40% too narrow, by our tests, and can be under half the real one."]}, "run_times": {"this_property": ["r²SCAN relaxation in a fixed cell, 5 runs (5 atoms, 400 k-points): from 9 s (1 step) to 16 s (3 steps) on 4 vCPUs (Intel Xeon), summing to 60 s.", "r²SCAN single point with band energies, 3 runs (5 atoms, 243 k-points, bands at 49 k-points): 12 to 13 s each on 4 vCPUs (Intel Xeon), summing to 37 s.", "Together these used 6.5 vCPU-minutes."]}}